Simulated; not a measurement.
{"formula": "Sr2Se3", "space_group": "C2/c", "property": "orbital make-up of the electronic states", "method": {"name": "r²SCAN+rVV10, with Löwdin's projections of the states", "program": "our DFT code", "known_error": "In our tests on 61 crystals, our DFT code and VASP agreed within 0.05 eV on a centre and 1 point on a share nine times in ten, but another choice of orbitals often changes a share by 10 to 60% of itself, and typically moves a centre by 0.1 eV, or by 0.3 for an early metal's d and 0.7 for a metal's p."}, "notes": ["Our DFT code projects the states on free atoms' orbitals, made orthogonal by Löwdin's method, and our own script averages over energy, so counts and shares are approximate.", "A shell's centre is the mean energy of the middle 80% of its filled states, over all its element's atoms, and its marks are the means around their 10% and 90% points. Its count includes its share of the bonds, so a formally empty shell has one too.", "Energies are from the valence-band top, and states are counted down to −17 eV. A shell may have gaps between its marks, so its centre is a mean and needn't be a level. Weight in a distant band can pull a mark far out, and the centre too.", "The shares of the highest filled and the lowest empty state are means over any states that are degenerate with them. Those within 0.3 eV can differ, since a flatter band nearby can outweigh that state.", "The rest of the states lies in shells that aren't named, such as most elements' outer s, or in no orbital, as between the atoms. Most metals' empty p shells aren't projected on, so their neighbours' counts and shares take in part of that weight.", "The empty d shell of Sr is projected on for the shares, and not for the counts.", "The d shell of Sr is wide enough to take in part of the neighbours' states, so its weight in the filled states can be too high.", "These states are calculated without spin–orbit coupling, which would split Se 4p.", "The remaining notes are on the crystal's structure and ground state.", "The gap in r²SCAN+rVV10 is typically 20 to 30% too narrow, by our tests."], "values": {"filled_shells": {"Se 4p": {"electrons_per_atom": 5.0, "centre_eV": -1.81, "lower_mark_eV": -3.9, "upper_mark_eV": -0.5}}, "shares_within_0.3_eV_of_the_valence_band_top_percent": {"Se 4p": 88, "Sr 4d": 9, "the rest": 3}, "shares_within_0.3_eV_of_the_conduction_band_bottom_percent": {"Se 4p": 73, "Sr 4d": 13, "the rest": 13}, "shares_of_the_highest_filled_state_percent": {"Se 4p": 91, "Sr 4d": 6, "the rest": 3}, "shares_of_the_lowest_empty_state_percent": {"Se 4p": 72, "Sr 4d": 17, "the rest": 11}}, "structure": {"cell": {"a": 9.913, "b": 8.059, "c": 8.436, "beta": 123.27}, "sites": [["Sr", "8f", 0.1637, 0.2158, 0.1573], ["Se", "4e", 0, 0.9304, 0.25], ["Se", "8f", 0.1321, 0.4668, 0.4019]], "relaxed_in": "r²SCAN+rVV10", "starting_structure": "a calculated one from the Open Quantum Materials Database"}, "ground_state": {"method": "r²SCAN+rVV10", "program": "our DFT code", "energy_above_hull_meV_per_atom": 79, "magnetic_order": "none"}, "run_times": {"this_property": ["Our DFT code, r²SCAN+rVV10 single point with density of states, 2 runs (10 atoms, 5×5×5 k-mesh, 10×10×10 k-mesh for the density of states): 40 to 43 s each on 16 vCPUs (AMD EPYC).", "Of these, the runs added for the analysis of the shells (methods run: r²SCAN+rVV10) used 11 vCPU-minutes.", "Of these, the runs added for the analysis of the band edges (methods run: r²SCAN+rVV10) used 11 vCPU-minutes.", "A calculation may also rest on runs that weren't added for it."]}}